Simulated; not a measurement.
{"formula": "U3Si", "space_group": "I4/mcm", "property": "magnetic ground state among collinear orders", "method": {"name": "r²SCAN", "program": "dft", "known_error": "On compounds of Ce, Yb and the actinides in our tests, it told rightly whether a magnet has a net moment or is an antiferromagnet in 29 of 41, and gave moments to 30 of 43 that have no magnetic order."}, "notes": ["The moments are spins alone, and a site's is that within a sphere whose radius is about 0.4 of its atom's shortest bond.", "A label such as U1 counts that element's sites, in the structure's order.", "The values with spin–orbit coupling rest on a further run, with no atom moved and the spins started along c. All the others leave it out.", "The polarisation is averaged over about 0.1 eV.", "A partly filled 5f shell has several states in r²SCAN, and a calculation can end in one that is up to 0.1 eV per atom above the lowest, with another gap and another ranking of the magnetic orders. In our tests, r²SCAN's volumes for metals with moments on uranium ran from 4% too small to 7% too large.", "The moments on uranium are the spins alone, without the orbital moment, which opposes the spin and is usually as large or larger. The real moments on uranium, and their order, may be quite different, and in many such metals they vanish.", "DFT can miss strong correlation in the 5f bands of uranium, so the real states at the Fermi level may be quite different.", "r²SCAN can give a metal moments that are too large, or that the real one lacks, and can choose the wrong order."], "caution": "Some of these results are doubtful; see the notes after them.", "structure": {"cell": {"a": 5.971, "c": 8.553}, "sites": [["U", "4b", 0, 0.5, 0.25], ["U", "8h", 0.2199, 0.7199, 0], ["Si", "4a", 0, 0, 0.25]], "relaxed_in": "r²SCAN", "starting_structure": "a measured one from the Crystallography Open Database"}, "values": {"magnetic_order": "ferromagnetic", "kind_of_order_is_decided_in_this_method": true, "net_moment_μB_per_formula_unit": 1.61, "magnetisation_T": 0.25, "site_moments_μB": {"U1": 0.27, "U2": 0.55}, "spin_polarisation_at_fermi_level_percent": 32, "with_spin_orbit": {"sizes_of_spin_moments_μB": {"U": {"from": 0.28, "to": 0.44}}, "net_spin_moment_μB_per_formula_unit": 1.36}, "without_it_on_the_same_k_points": {"sizes_of_spin_moments_μB": {"U": {"from": 0.31, "to": 0.58}}, "net_spin_moment_μB_per_formula_unit": 1.71}, "list_of_orders": [{"order": "parallel spins", "energy_meV_per_magnetic_atom": 0}, {"order": "spins opposed in none of the U2–U2 pairs at 3.01 Å and all at 4.31 Å (0.6 μB on only 2/3 of the U)", "energy_meV_per_magnetic_atom": 3.8}, {"order": "spins opposed in half of the U2–U2 pairs at 3.01 Å and all at 4.31 Å (0.6 μB on only 2/3 of the U)", "energy_meV_per_magnetic_atom": 7.4}]}, "ground_state": {"method": "r²SCAN", "program": "dft", "energy_above_hull_meV_per_atom": 5}, "notes_on_the_results": {"notes": ["By their coarse meshes of k-points, the list's energies can be several meV off.", "This is the lowest state found from 16 collinear starts. The list's distances and energies, per magnetic atom, are from rougher runs with fewer k-points, on the structure relaxed from parallel spins. With the two compared states relaxed and with the full k-points, the best other state lies 4.0 meV per magnetic atom higher. The list leaves out further states, from +8.1 up. The atoms that count as magnetic here are 2/3 of the U."]}}